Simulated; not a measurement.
{"formula": "Mg(NO3)2", "space_group": "Pa-3", "property": "band gap", "method": {"name": "HSE06, without phonons or spin–orbit coupling, but for the values that name the coupling", "program": "dft"}, "notes": ["The nitrate ion also absorbs light near 4.1 eV, by an excitation within the ion, which a band gap leaves out (in water at 303 nm: Holliman et al., 2017, Sci. Rep. 7, 11105).", "Coordinates of k are in the reciprocal axes of the conventional cell."], "values": {"band_gap_eV": 5.95, "gap_type": "direct", "valence_top_at": "X", "conduction_bottom_at": "X", "least_direct_gap_eV": 5.95, "band_gap_with_spin_orbit_eV": 5.95}, "structure": {"cell": {"a": 7.552}, "sites": [["Mg", "4a", 0, 0, 0], ["N", "8c", 0.3227, 0.3227, 0.3227], ["O", "24d", 0.0617, 0.705, 0.3243]], "relaxed_in": "r²SCAN", "starting_structure": "a calculated one from the Materials Project"}, "ground_state": {"method": "r²SCAN", "program": "dft", "energy_above_hull_meV_per_atom": 0, "band_gap_eV": 4.42, "magnetic_order": "none"}, "notes_on_the_results": {"notes": ["The valence bands are as high at a point near k = (0.33, 0, 0), to within 0.01 eV.", "Spin–orbit coupling doesn't change the gap in r²SCAN on this structure, and so is taken not to change HSE06's.", "The remaining notes are on the crystal's structure and ground state.", "An estimate puts this formula's other structure higher. It rests on a stored DFT result in the DFT code's r²SCAN+rVV10, shifted by a fit to the scale of the DFT code's r²SCAN. Only the shift depends on a structure that a learned potential relaxed."], "on_the_method": {"known_error": "In our tests on crystals other than halides to which it gave 4 to 6 eV, HSE06 missed 14 measured band gaps by 0.4 eV on average, nearly always too narrow, and 28 edges of absorption by as much, either way."}}, "run_times": {"this_property": ["HSE06 single point with band energies (36 atoms, 3×3×3 k-mesh, bands at 3 k-points): 59 s on 16 vCPUs (AMD EPYC).", "r²SCAN+SOC single point with band energies (36 atoms, 3×3×3 k-mesh, with a search for the band edges over many further k-points): 12 s on 16 vCPUs (AMD EPYC).", "Together these used 19 vCPU-minutes.", "Of these, the runs added for a study of the band edges with spin–orbit coupling (methods run: r²SCAN+SOC) used 3.2 vCPU-minutes.", "A calculation may also rest on runs that weren't added for it."]}}